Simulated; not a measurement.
{"material": "amorphous Ga₀.₆Hf₀.₄O₁.₀₃N₀.₄₄ on SiGe₃", "family": "amorphous insulators on silicon, germanium and other cubic channels", "design": {"channel": "SiGe3", "host": "Ga", "guest": "Hf", "share": 0.4, "nitrogen": 0.3}, "what": "one periodic stack of amorphous Ga₀.₆Hf₀.₄O₁.₀₃N₀.₄₄ and SiGe₃(001), with two interfaces", "formula": "Ga33Hf22Ge64N29O66Si24", "method": "A stack is periodic, with two abrupt interfaces on SiGe₃(001), and has no native oxide, interlayer, hydrogen or fixed charge. The insulator has just enough extra anions to take the electrons of the faces' cut bonds. The channel is an unstrained, ordered cell of eight atoms, and not a random alloy. The insulator was melted and quenched between the faces by the learned potential PET-MAD, with every mass set to 25 u, under restraints that keep the channel whole, its back bonds free of anions, the anions apart and the film unpolarised. Then r²SCAN relaxed it for up to about eight steps at one k-point, with the channel's inner planes held, and lined up the two sides by the potentials at their atoms. The insulator's edges are medians over 6 cells of the glass alone, which PET-MAD quenched and r²SCAN relaxed. They are from PBE0 with 1/ε∞ of exact exchange, in one snapshot of PET-MAD's zero-point and 300 K vibrations. The channel's edges are HSE06's at r²SCAN's lattice, with the valence edge raised as spin–orbit coupling raises r²SCAN's. The code is our DFT code, but for the channel's lattice and spin–orbit shift and the glass's ε∞, which are VASP's.", "check_against_measurements": {"summary": "This method failed its check, against internal photoemission from one group on 12 channels and photoemission from seven groups on silicon. Between channels, a change in the insulator's conduction edge over the channel's valence edge was 0.68 eV off (root mean square), where 0.5 was allowed and predicting no change gives 0.70. A change of insulator was 0.69 eV off for electrons, against 0.64, and 0.87 for holes, against 0.92. Without silica, both were about twice as far off as predicting no change. Against internal photoemission, the conduction edges of insulators other than silica lay 0.5 eV too low on silicon, on average, and 0.5 eV too high on germanium. Barriers for holes were 0.7 eV too high on average, and Al₂O₃'s and HfO₂'s on silicon 0.9 to 2.3 eV too high. Nine of the alloy channels weren't compared, SiGe among them. The channel's gap, which the barrier for electrons subtracts, is unchecked, as are the density, the permittivity and the bonds.", "properties": {}}, "caveats": ["The potential feels no long-range field, and it sets where the ions near the interface end up, and so the interface's dipole. Melting eight pairs again in r²SCAN moved their mean barriers by up to 0.7 eV, and the standard errors leave that out.", "A stack has a gap if r²SCAN gives it over 0.3 eV at its one k-point. The others are averaged in, and the mean is unsound if they are the majority.", "By our own rule, a cell is partly crystallised if its cations' strongest Bragg peak is over half a perfect crystal's. Glassy ones have 0.15 to 0.4 of it, and some lie between.", "The hybrid's gaps of these glasses can miss those of real films by about 2 eV either way. Silica's is 9.9 eV against a measured 8.9 (Afanas'ev and Stesmans, 2000)."], "this_stack": {"electron_barrier_ev": 0.844, "hole_barrier_ev": 2.478, "r2scan_gap_at_one_k_point_ev": 0.137}, "mean_of_all_stacks": {"electron_barrier_ev": 0.94, "hole_barrier_ev": 2.383, "percent_with_a_gap": 70.0}, "partly_crystallised": false, "strongest_bragg_peak_of_the_cations": 0.286, "mean_atom_of_the_channel_faces": {"bonds_to_insulator_anions": 2.0, "bonds_to_insulator_cations": 0.25, "bonds_along_the_face": 0.0, "share_with_under_four_bonds": 0.062}, "largest_force_left_ev_angstrom": 0.09, "quench_ps": 13.8, "structure_from_learned_potential": {"lattice_angstrom": [[11.229, 0.0, 0.0], [0.0, 11.229, 0.0], [0.0, 0.0, 31.668]], "sites_fractional": [["Ge", 0.0255, 0.0258, 0.4559], ["Ge", 0.2534, 0.2306, 0.4328], ["Ge", 0.9861, 0.4863, 0.4463], ["Ge", 0.2889, 0.7596, 0.438], ["Ge", 0.4927, 0.9889, 0.4556], ["Ge", 0.7749, 0.2883, 0.4403], ["Ge", 0.5229, 0.507, 0.442], ["Ge", 0.7366, 0.7466, 0.4349], ["Ge", 0.3865, 0.0987, 0.3956], ["Ge", 0.3847, 0.6159, 0.3938], ["Ge", 0.8809, 0.1249, 0.4034], ["Ge", 0.8805, 0.6221, 0.3971], ["Si", 0.1282, 0.3803, 0.3988], ["Si", 0.13, 0.8809, 0.4042], ["Si", 0.6329, 0.3795, 0.3939], ["Si", 0.6195, 0.8923, 0.3983], ["Si", 0.2453, 0.9935, 0.3543], ["Si", 0.2485, 0.4978, 0.3543], ["Si", 0.7533, 0.0036, 0.3567], ["Si", 0.7532, 0.5037, 0.3528], ["Ge", 0.003, 0.2518, 0.3564], ["Ge", 0.006, 0.7568, 0.3572], ["Ge", 0.5007, 0.2483, 0.3554], ["Ge", 0.5073, 0.7555, 0.354], ["Ge", 0.1264, 0.1236, 0.3103], ["Ge", 0.3736, 0.3764, 0.3103], ["Ge", 0.1264, 0.6236, 0.3103], ["Ge", 0.3736, 0.8764, 0.3103], ["Ge", 0.6264, 0.1236, 0.3103], ["Ge", 0.8736, 0.3764, 0.3103], ["Ge", 0.6264, 0.6236, 0.3103], ["Ge", 0.8736, 0.8764, 0.3103], ["Ge", 0.0014, 0.9986, 0.265], ["Ge", 0.2486, 0.2514, 0.265], ["Ge", 0.0014, 0.4986, 0.265], ["Ge", 0.2486, 0.7514, 0.265], ["Ge", 0.5014, 0.9986, 0.265], ["Ge", 0.7486, 0.2514, 0.265], ["Ge", 0.5014, 0.4986, 0.265], ["Ge", 0.7486, 0.7514, 0.265], ["Ge", 0.3736, 0.1236, 0.2206], ["Ge", 0.3736, 0.6236, 0.2206], ["Ge", 0.8736, 0.1236, 0.2206], ["Ge", 0.8736, 0.6236, 0.2206], ["Si", 0.1264, 0.3764, 0.2206], ["Si", 0.1264, 0.8764, 0.2206], ["Si", 0.6264, 0.3764, 0.2206], ["Si", 0.6264, 0.8764, 0.2206], ["Si", 0.2486, 0.9986, 0.1773], ["Si", 0.2486, 0.4986, 0.1773], ["Si", 0.7486, 0.9986, 0.1773], ["Si", 0.7486, 0.4986, 0.1773], ["Ge", 0.0014, 0.2514, 0.1773], ["Ge", 0.0014, 0.7514, 0.1773], ["Ge", 0.5014, 0.2514, 0.1773], ["Ge", 0.5014, 0.7514, 0.1773], ["Ge", 0.1264, 0.1236, 0.133], ["Ge", 0.3736, 0.3764, 0.133], ["Ge", 0.1264, 0.6236, 0.133], ["Ge", 0.3736, 0.8764, 0.133], ["Ge", 0.6264, 0.1236, 0.133], ["Ge", 0.8736, 0.3764, 0.133], ["Ge", 0.6264, 0.6236, 0.133], ["Ge", 0.8736, 0.8764, 0.133], ["Ge", 0.0023, 0.9987, 0.0874], ["Ge", 0.2566, 0.2495, 0.0859], ["Ge", 0.0027, 0.5009, 0.0856], ["Ge", 0.2568, 0.7434, 0.0867], ["Ge", 0.5063, 0.996, 0.0862], ["Ge", 0.7506, 0.2459, 0.0889], ["Ge", 0.4982, 0.4994, 0.0841], ["Ge", 0.7467, 0.7587, 0.0837], ["Ge", 0.388, 0.1248, 0.0417], ["Ge", 0.3712, 0.6203, 0.0351], ["Ge", 0.8566, 0.1058, 0.0435], ["Ge", 0.8776, 0.6356, 0.04], ["Si", 0.1354, 0.3773, 0.0421], ["Si", 0.1377, 0.8765, 0.0459], ["Si", 0.6278, 0.3679, 0.0443], ["Si", 0.6236, 0.8827, 0.0354], ["Si", 0.2701, 0.9843, 0.0031], ["Si", 0.2242, 0.5119, 0.9917], ["Si", 0.6877, 0.003, 0.9744], ["Si", 0.7703, 0.4745, 0.0061], ["Ge", 0.987, 0.2537, 0.0073], ["Ge", 0.0378, 0.7473, 0.9962], ["Ge", 0.5364, 0.2299, 0.9906], ["Ge", 0.4787, 0.7696, 0.9897], ["Ga", 0.6154, 0.128, 0.5974], ["Ga", 0.1699, 0.6767, 0.6981], ["Hf", 0.8254, 0.8683, 0.5362], ["Ga", 0.4947, 0.6414, 0.7447], ["O", 0.8244, 0.7124, 0.8208], ["Hf", 0.52, 0.8245, 0.5967], ["Hf", 0.1444, 0.0594, 0.6571], ["Hf", 0.0405, 0.4854, 0.7545], ["Ga", 0.3491, 0.0291, 0.5854], ["Ga", 0.6745, 0.4118, 0.7764], ["Ga", 0.4764, 0.2083, 0.8001], ["O", 0.3561, 0.6742, 0.8541], ["N", 0.974, 0.9694, 0.5065], ["O", 0.3742, 0.2637, 0.6956], ["O", 0.0554, 0.3818, 0.8144], ["O", 0.3829, 0.2598, 0.5593], ["O", 0.7009, 0.748, 0.5708], ["Hf", 0.508, 0.298, 0.511], ["Ga", 0.0321, 0.2796, 0.9023], ["O", 0.2097, 0.7845, 0.7409], ["O", 0.6233, 0.2385, 0.5558], ["Hf", 0.1617, 0.9591, 0.7578], ["N", 0.3072, 0.1262, 0.6314], ["N", 0.1066, 0.6049, 0.9751], ["N", 0.5975, 0.5632, 0.7831], ["N", 0.8924, 0.2559, 0.5545], ["Hf", 0.9205, 0.4343, 0.5379], ["Ga", 0.0717, 0.0291, 0.9409], ["O", 0.3461, 0.8638, 0.5758], ["Hf", 0.5933, 0.2623, 0.8825], ["Ga", 0.1046, 0.5114, 0.8545], ["Ga", 0.669, 0.6838, 0.8205], ["Hf", 0.6878, 0.2307, 0.6806], ["Hf", 0.2315, 0.2338, 0.5252], ["Ga", 0.7648, 0.1785, 0.5297], ["O", 0.5997, 0.5841, 0.8633], ["N", 0.8808, 0.3786, 0.4692], ["Ga", 0.9641, 0.726, 0.7954], ["N", 0.2275, 0.0589, 0.9573], ["O", 0.364, 0.191, 0.8458], ["N", 0.9925, 0.5011, 0.6023], ["Ga", 0.9297, 0.0549, 0.8529], ["O", 0.1737, 0.6277, 0.5741], ["N", 0.8838, 0.3863, 0.9823], ["Ga", 0.9936, 0.4963, 0.9528], ["Ga", 0.8076, 0.2468, 0.9509], ["O", 0.0399, 0.0521, 0.7178], ["O", 0.8184, 0.9573, 0.9629], ["O", 0.8269, 0.9433, 0.8748], ["O", 0.829, 0.868, 0.7023], ["O", 0.4676, 0.401, 0.8794], ["O", 0.9111, 0.114, 0.7976], ["O", 0.9916, 0.8864, 0.7766], ["Ga", 0.3554, 0.7929, 0.5196], ["O", 0.4992, 0.7302, 0.5391], ["N", 0.8013, 0.6115, 0.6621], ["O", 0.0245, 0.8556, 0.9474], ["Ga", 0.2478, 0.7154, 0.8055], ["O", 0.6802, 0.5189, 0.9692], ["O", 0.2341, 0.8867, 0.8132], ["N", 0.0235, 0.4458, 0.8996], ["O", 0.968, 0.7953, 0.5706], ["O", 0.61, 0.3041, 0.8172], ["O", 0.1772, 0.2297, 0.8781], ["Hf", 0.2431, 0.0351, 0.8532], ["Ga", 0.3612, 0.8407, 0.7008], ["O", 0.1909, 0.1089, 0.7955], ["Hf", 0.868, 0.9971, 0.7478], ["O", 0.4616, 0.5284, 0.7018], ["O", 0.2893, 0.6512, 0.4826], ["O", 0.8268, 0.1614, 0.7166], ["N", 0.0249, 0.5499, 0.4969], ["N", 0.3742, 0.9462, 0.8829], ["Ga", 0.547, 0.9216, 0.7859], ["O", 0.7319, 0.3264, 0.9083], ["O", 0.3101, 0.7071, 0.6682], ["O", 0.6239, 0.6335, 0.4503], ["O", 0.8012, 0.7109, 0.919], ["O", 0.0446, 0.7178, 0.6617], ["O", 0.0725, 0.0103, 0.8788], ["Hf", 0.6365, 0.9001, 0.697], ["O", 0.5262, 0.654, 0.6243], ["O", 0.2615, 0.4378, 0.8492], ["N", 0.5358, 0.4714, 0.4981], ["O", 0.5993, 0.073, 0.696], ["O", 0.7687, 0.5215, 0.543], ["O", 0.36, 0.6151, 0.779], ["Ga", 0.8903, 0.4758, 0.6501], ["N", 0.3138, 0.4434, 0.6237], ["N", 0.3855, 0.8661, 0.4658], ["N", 0.5058, 0.8102, 0.7352], ["O", 0.4691, 0.0638, 0.7732], ["Ga", 0.3961, 0.5701, 0.649], ["N", 0.3471, 0.2768, 0.4769], ["O", 0.1793, 0.8069, 0.5174], ["O", 0.5165, 0.009, 0.5806], ["O", 0.6226, 0.1035, 0.8583], ["Hf", 0.4159, 0.0953, 0.6857], ["N", 0.2728, 0.9913, 0.7058], ["Hf", 0.4124, 0.0269, 0.9363], ["O", 0.275, 0.4317, 0.9517], ["O", 0.2268, 0.061, 0.5453], ["N", 0.6846, 0.1558, 0.9772], ["Ga", 0.3732, 0.2875, 0.6239], ["O", 0.1739, 0.5312, 0.7212], ["O", 0.6774, 0.2258, 0.48], ["Ga", 0.8947, 0.7181, 0.6925], ["Ga", 0.8908, 0.2166, 0.6116], ["Ga", 0.029, 0.6705, 0.6037], ["Ga", 0.44, 0.3809, 0.7272], ["O", 0.9573, 0.4211, 0.7017], ["Ga", 0.168, 0.4654, 0.5953], ["Ga", 0.8717, 0.8522, 0.9237], ["O", 0.9537, 0.6483, 0.7416], ["Hf", 0.6493, 0.6325, 0.5188], ["Hf", 0.3236, 0.3248, 0.9044], ["N", 0.386, 0.3516, 0.7821], ["N", 0.58, 0.8339, 0.8381], ["Hf", 0.988, 0.2429, 0.706], ["Hf", 0.0998, 0.9256, 0.5515], ["O", 0.7409, 0.0197, 0.5415], ["N", 0.0985, 0.63, 0.812], ["O", 0.6001, 0.9691, 0.9324], ["N", 0.5108, 0.7264, 0.9339], ["N", 0.462, 0.2181, 0.9339], ["Ga", 0.6982, 0.6779, 0.6262], ["O", 0.7004, 0.9516, 0.7613], ["O", 0.1071, 0.9474, 0.6147], ["Hf", 0.4388, 0.521, 0.8298], ["O", 0.7542, 0.1211, 0.6283], ["N", 0.3818, 0.8984, 0.982], ["O", 0.4638, 0.9149, 0.6584], ["O", 0.8381, 0.3891, 0.7801], ["Hf", 0.2219, 0.2899, 0.8051], ["O", 0.6129, 0.3377, 0.7264], ["O", 0.8027, 0.3346, 0.6472], ["O", 0.1145, 0.3, 0.7474], ["O", 0.9141, 0.217, 0.8666], ["Hf", 0.6518, 0.624, 0.9215], ["Ga", 0.4447, 0.7914, 0.8815], ["Ga", 0.1501, 0.6389, 0.5153], ["N", 0.7637, 0.7663, 0.4901], ["Ga", 0.6563, 0.9534, 0.8735], ["O", 0.1377, 0.1493, 0.4673], ["O", 0.6678, 0.84, 0.6396], ["N", 0.9804, 0.1828, 0.9495], ["Ga", 0.9113, 0.2825, 0.8136], ["N", 0.0287, 0.199, 0.6464], ["O", 0.1396, 0.3654, 0.5487], ["O", 0.5342, 0.2253, 0.6388]]}, "structure_after_r2scan": {"lattice_angstrom": [[11.229, 0.0, 0.0], [0.0, 11.229, 0.0], [0.0, 0.0, 31.668]], "sites_fractional": [["Ge", 0.0195, 0.0247, 0.4577], ["Ge", 0.2497, 0.2292, 0.4347], ["Ge", 0.9782, 0.4846, 0.4491], ["Ge", 0.2845, 0.7589, 0.4398], ["Ge", 0.4882, 0.9859, 0.4599], ["Ge", 0.7676, 0.2869, 0.4421], ["Ge", 0.5175, 0.5067, 0.444], ["Ge", 0.7281, 0.7467, 0.4374], ["Ge", 0.3861, 0.0976, 0.397], ["Ge", 0.3806, 0.6147, 0.3951], ["Ge", 0.8758, 0.1238, 0.4049], ["Ge", 0.8748, 0.6238, 0.3985], ["Si", 0.1235, 0.3781, 0.4], ["Si", 0.1264, 0.8796, 0.4054], ["Si", 0.6274, 0.3786, 0.3953], ["Si", 0.6132, 0.8917, 0.3984], ["Si", 0.2454, 0.9933, 0.3557], ["Si", 0.2456, 0.4959, 0.3549], ["Si", 0.7503, 0.0015, 0.357], ["Si", 0.75, 0.5022, 0.3542], ["Ge", 0.9998, 0.2495, 0.3573], ["Ge", 0.0039, 0.7554, 0.3576], ["Ge", 0.4988, 0.2466, 0.3556], ["Ge", 0.5051, 0.7533, 0.3548], ["Ge", 0.1264, 0.1236, 0.3103], ["Ge", 0.3736, 0.3764, 0.3103], ["Ge", 0.1264, 0.6236, 0.3103], ["Ge", 0.3736, 0.8764, 0.3103], ["Ge", 0.6264, 0.1236, 0.3103], ["Ge", 0.8736, 0.3764, 0.3103], ["Ge", 0.6264, 0.6236, 0.3103], ["Ge", 0.8736, 0.8764, 0.3103], ["Ge", 0.0014, 0.9986, 0.265], ["Ge", 0.2486, 0.2514, 0.265], ["Ge", 0.0014, 0.4986, 0.265], ["Ge", 0.2486, 0.7514, 0.265], ["Ge", 0.5014, 0.9986, 0.265], ["Ge", 0.7486, 0.2514, 0.265], ["Ge", 0.5014, 0.4986, 0.265], ["Ge", 0.7486, 0.7514, 0.265], ["Ge", 0.3736, 0.1236, 0.2206], ["Ge", 0.3736, 0.6236, 0.2206], ["Ge", 0.8736, 0.1236, 0.2206], ["Ge", 0.8736, 0.6236, 0.2206], ["Si", 0.1264, 0.3764, 0.2206], ["Si", 0.1264, 0.8764, 0.2206], ["Si", 0.6264, 0.3764, 0.2206], ["Si", 0.6264, 0.8764, 0.2206], ["Si", 0.2486, 0.9986, 0.1773], ["Si", 0.2486, 0.4986, 0.1773], ["Si", 0.7486, 0.9986, 0.1773], ["Si", 0.7486, 0.4986, 0.1773], ["Ge", 0.0014, 0.2514, 0.1773], ["Ge", 0.0014, 0.7514, 0.1773], ["Ge", 0.5014, 0.2514, 0.1773], ["Ge", 0.5014, 0.7514, 0.1773], ["Ge", 0.1264, 0.1236, 0.133], ["Ge", 0.3736, 0.3764, 0.133], ["Ge", 0.1264, 0.6236, 0.133], ["Ge", 0.3736, 0.8764, 0.133], ["Ge", 0.6264, 0.1236, 0.133], ["Ge", 0.8736, 0.3764, 0.133], ["Ge", 0.6264, 0.6236, 0.133], ["Ge", 0.8736, 0.8764, 0.133], ["Ge", 0.9994, 0.0016, 0.0884], ["Ge", 0.2512, 0.2536, 0.0874], ["Ge", 0.9984, 0.5036, 0.0865], ["Ge", 0.2545, 0.7442, 0.0873], ["Ge", 0.5019, 0.9987, 0.0867], ["Ge", 0.7487, 0.2459, 0.0895], ["Ge", 0.4941, 0.5016, 0.0853], ["Ge", 0.7425, 0.7616, 0.0847], ["Ge", 0.3768, 0.1264, 0.0434], ["Ge", 0.3648, 0.6194, 0.0352], ["Ge", 0.8476, 0.099, 0.0443], ["Ge", 0.8689, 0.6346, 0.0412], ["Si", 0.1263, 0.3765, 0.0434], ["Si", 0.1302, 0.8754, 0.0478], ["Si", 0.6195, 0.3666, 0.0468], ["Si", 0.6173, 0.8829, 0.0364], ["Si", 0.2613, 0.9842, 0.0055], ["Si", 0.2143, 0.509, 0.9942], ["Si", 0.6792, 0.0035, 0.9768], ["Si", 0.7578, 0.4747, 0.0086], ["Ge", 0.9745, 0.2529, 0.0101], ["Ge", 0.0288, 0.7446, 0.9989], ["Ge", 0.5239, 0.2307, 0.9924], ["Ge", 0.4712, 0.7716, 0.9921], ["Ga", 0.6065, 0.1221, 0.5988], ["Ga", 0.1553, 0.6715, 0.7013], ["Hf", 0.8156, 0.8702, 0.5385], ["Ga", 0.475, 0.6381, 0.7472], ["O", 0.8077, 0.7041, 0.8256], ["Hf", 0.5104, 0.8208, 0.5989], ["Hf", 0.131, 0.0573, 0.6592], ["Hf", 0.0172, 0.4841, 0.7578], ["Ga", 0.3366, 0.0231, 0.5881], ["Ga", 0.6567, 0.4094, 0.7786], ["Ga", 0.4598, 0.2055, 0.8027], ["O", 0.3386, 0.6705, 0.8572], ["N", 0.9646, 0.9701, 0.5088], ["O", 0.3573, 0.2535, 0.7022], ["O", 0.0366, 0.3796, 0.8177], ["O", 0.3729, 0.2574, 0.5611], ["O", 0.6898, 0.7491, 0.5731], ["Hf", 0.5001, 0.2983, 0.5125], ["Ga", 0.0172, 0.2777, 0.9043], ["O", 0.1866, 0.7799, 0.7448], ["O", 0.611, 0.2383, 0.5589], ["Hf", 0.145, 0.957, 0.7599], ["N", 0.2936, 0.1233, 0.6333], ["N", 0.0954, 0.6009, 0.9788], ["N", 0.5787, 0.5602, 0.7858], ["N", 0.8784, 0.2569, 0.5581], ["Hf", 0.9101, 0.4327, 0.541], ["Ga", 0.0591, 0.0297, 0.9434], ["O", 0.3359, 0.8576, 0.5789], ["Hf", 0.5789, 0.262, 0.8847], ["Ga", 0.0868, 0.5095, 0.857], ["Ga", 0.6513, 0.6804, 0.8227], ["Hf", 0.6715, 0.2279, 0.6831], ["Hf", 0.2217, 0.2294, 0.5265], ["Ga", 0.753, 0.1803, 0.532], ["O", 0.5821, 0.5813, 0.8659], ["N", 0.8704, 0.3794, 0.4716], ["Ga", 0.9444, 0.7249, 0.798], ["N", 0.2153, 0.0562, 0.9599], ["O", 0.3494, 0.1875, 0.8494], ["N", 0.9816, 0.498, 0.605], ["Ga", 0.9143, 0.0521, 0.8551], ["O", 0.1634, 0.6236, 0.5765], ["N", 0.8706, 0.3848, 0.9857], ["Ga", 0.9803, 0.4952, 0.9558], ["Ga", 0.7953, 0.2465, 0.9529], ["O", 0.0245, 0.0506, 0.7208], ["O", 0.8097, 0.9605, 0.9633], ["O", 0.8126, 0.9393, 0.8769], ["O", 0.8145, 0.8645, 0.705], ["O", 0.4516, 0.3982, 0.8815], ["O", 0.8934, 0.1115, 0.8003], ["O", 0.9728, 0.8856, 0.7804], ["Ga", 0.3464, 0.7887, 0.522], ["O", 0.4896, 0.725, 0.5417], ["N", 0.7879, 0.6077, 0.6642], ["O", 0.0123, 0.852, 0.951], ["Ga", 0.2266, 0.7129, 0.8063], ["O", 0.6671, 0.5215, 0.9724], ["O", 0.2166, 0.8846, 0.8159], ["N", 0.0103, 0.4436, 0.9032], ["O", 0.9562, 0.7941, 0.573], ["O", 0.5955, 0.2995, 0.8196], ["O", 0.1609, 0.2265, 0.8803], ["Hf", 0.2279, 0.031, 0.8554], ["Ga", 0.3476, 0.838, 0.7017], ["O", 0.176, 0.1061, 0.7981], ["Hf", 0.8516, 0.995, 0.7498], ["O", 0.4443, 0.5241, 0.7045], ["O", 0.2831, 0.6499, 0.4848], ["O", 0.81, 0.1598, 0.7198], ["N", 0.0179, 0.5464, 0.5], ["N", 0.3581, 0.9416, 0.8859], ["Ga", 0.5305, 0.9178, 0.7882], ["O", 0.7158, 0.3273, 0.9114], ["O", 0.2956, 0.7009, 0.6718], ["O", 0.6173, 0.6332, 0.4526], ["O", 0.7887, 0.7094, 0.9236], ["O", 0.031, 0.7122, 0.6643], ["O", 0.0562, 0.0076, 0.8821], ["Hf", 0.6212, 0.8965, 0.6996], ["O", 0.5137, 0.6503, 0.6269], ["O", 0.2436, 0.4354, 0.852], ["N", 0.5302, 0.4714, 0.5006], ["O", 0.5848, 0.0696, 0.6988], ["O", 0.7603, 0.5233, 0.5473], ["O", 0.3419, 0.614, 0.7818], ["Ga", 0.8768, 0.4722, 0.652], ["N", 0.3009, 0.4374, 0.6268], ["N", 0.3789, 0.8637, 0.4687], ["N", 0.4889, 0.8072, 0.7382], ["O", 0.4527, 0.0602, 0.7764], ["Ga", 0.3838, 0.5657, 0.6509], ["N", 0.3402, 0.2757, 0.4794], ["O", 0.1703, 0.8036, 0.5204], ["O", 0.504, 0.005, 0.5837], ["O", 0.6052, 0.1004, 0.8634], ["Hf", 0.402, 0.093, 0.688], ["N", 0.2573, 0.9856, 0.7077], ["Hf", 0.4034, 0.0257, 0.9377], ["O", 0.2624, 0.4278, 0.9542], ["O", 0.2173, 0.0571, 0.5475], ["N", 0.6719, 0.1562, 0.9797], ["Ga", 0.3628, 0.2824, 0.6224], ["O", 0.1545, 0.5284, 0.7263], ["O", 0.6689, 0.226, 0.4823], ["Ga", 0.8807, 0.7155, 0.6941], ["Ga", 0.8765, 0.2128, 0.6146], ["Ga", 0.018, 0.6675, 0.6054], ["Ga", 0.4214, 0.3774, 0.7302], ["O", 0.9404, 0.419, 0.7043], ["Ga", 0.1567, 0.461, 0.5971], ["Ga", 0.8607, 0.8502, 0.9256], ["O", 0.9308, 0.646, 0.7447], ["Hf", 0.6402, 0.6312, 0.5208], ["Hf", 0.3075, 0.3218, 0.9061], ["N", 0.3705, 0.3499, 0.7859], ["N", 0.5641, 0.8308, 0.8406], ["Hf", 0.971, 0.2403, 0.7083], ["Hf", 0.0895, 0.9229, 0.5533], ["O", 0.731, 0.0222, 0.5473], ["N", 0.078, 0.6291, 0.8154], ["O", 0.5886, 0.9671, 0.9357], ["N", 0.5007, 0.726, 0.9361], ["N", 0.4483, 0.2178, 0.937], ["Ga", 0.6873, 0.6742, 0.6274], ["O", 0.6848, 0.9466, 0.764], ["O", 0.0958, 0.9465, 0.6165], ["Hf", 0.4207, 0.5189, 0.8325], ["O", 0.7409, 0.1174, 0.632], ["N", 0.3783, 0.9037, 0.9859], ["O", 0.452, 0.909, 0.6608], ["O", 0.8207, 0.3881, 0.7834], ["Hf", 0.2035, 0.2875, 0.8069], ["O", 0.5959, 0.3342, 0.729], ["O", 0.7885, 0.3313, 0.6504], ["O", 0.0943, 0.2959, 0.7511], ["O", 0.8979, 0.2141, 0.8695], ["Hf", 0.6399, 0.6217, 0.9232], ["Ga", 0.4293, 0.7877, 0.8834], ["Ga", 0.1433, 0.636, 0.5171], ["N", 0.7539, 0.7674, 0.4928], ["Ga", 0.6421, 0.9491, 0.8757], ["O", 0.1324, 0.1479, 0.4693], ["O", 0.656, 0.8342, 0.6427], ["N", 0.9682, 0.1836, 0.9526], ["Ga", 0.8936, 0.2788, 0.816], ["N", 0.0146, 0.1965, 0.6493], ["O", 0.1291, 0.3568, 0.552], ["O", 0.5191, 0.2205, 0.6413]]}, "definitions": "The barrier for holes is the channel's valence edge less the insulator's, and that for electrons is the insulator's conduction edge less the channel's. By our own rule, the glass's valence edge passes over one filled level for every 20 anions, which in oxides usually puts it 0.2 to 0.7 eV under the highest, and with nitrogen can put it further. Its conduction edge passes over up to as many empty levels that are spread over fewer than ten atoms.", "run_times": ["r²SCAN and HSE06 on the channel's crystal in our DFT code (8 atoms): 227 s on 16 vCPUs (AMD EPYC).", "melt, quench and vibrations of the glass with PET-MAD, 6 runs (119 atoms): 1,330 to 1,937 s each on 4 vCPUs (AMD EPYC, Intel Xeon).", "r²SCAN relaxation of the glass in our DFT code, 6 runs (119 atoms): 323 to 1,341 s each on 16 vCPUs (Intel Xeon).", "levels of the glass in our DFT code, once with HSE06 and twice with dielectric-dependent PBE0, 6 runs (119 atoms): 588 to 1,391 s each on 16 vCPUs (AMD EPYC, Intel Xeon).", "melt and quench of the insulator on the channel with PET-MAD, 10 runs (238 atoms): 553 to 1,222 s each on 16 vCPUs (AMD EPYC, Intel Xeon).", "r²SCAN relaxation of the stack in our DFT code, 10 runs (238 atoms): 267 to 1,088 s each on 16 vCPUs (AMD EPYC, Intel Xeon)."]}